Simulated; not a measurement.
{"formula": "Cr4GeS8", "space_group": "F-43m", "property": "surface energy and band edges", "of": {"face": "(1 1 0)", "termination": "S (out of CrS2), with CrS (out of CrS2) at 0.23 Å and Cr2GeS4 at 1.87 Å beneath it as cut"}, "method": {"name": "r²SCAN on a slab, with HSE06 for the band edges that are marked so", "program": "dft", "known_error": "Magnets with a gap are untested, and on ten faces of other crystals ionisation energies were on average 0.8 eV too low in r²SCAN and 0.4 eV off in HSE06, and up to 1.7 and 1.1 too low."}, "notes": ["The slab was started in the crystal's magnetic order, and no other was tried at the face.", "The moments are sizes, for each element's outermost atoms, however deep those lie. Each is within a sphere whose radius is about 0.4 of its atom's shortest bond, so a change in that bond at the face changes the value by that alone.", "The cut isn't flat, but goes round some atoms.", "The cut breaks 11.7 Cr–S (2.50 Å) bonds per nm², for the two new faces together.", "The slab's atoms weren't shaken in DFT, so any distortion that orders the orbitals at the face may have been missed. In our tests with a U on six faces whose ions have a choice of orbitals, shaking lowered two surface energies, by 12 and 23%.", "The slab is bare and stoichiometric. A learned potential (PET-OMat) chose its cut and starting positions, from which r²SCAN relaxed it, with its middle held. A reconstruction may have been missed.", "The remaining notes are on the crystal's structure and ground state.", "r²SCAN can choose the wrong magnetic order, or give one to a crystal that really has none."], "caution": "The crystal's structure or ground state is in some doubt; see the notes after the results.", "structure": {"cell": {"a": 9.866}, "sites": [["Cr", "16e", 0.385, 0.385, 0.385], ["Ge", "4a", 0, 0, 0], ["S", "16e", 0.1333, 0.1333, 0.1333], ["S", "16e", 0.6201, 0.6201, 0.6201]], "relaxed_in": "r²SCAN", "starting_structure": "a calculated one, made by putting other elements into a structure from the Materials Project or the Crystallography Open Database and relaxing it with the learned potential PET-OMat", "slab": {"atoms": 78, "thickness_A": 21.0, "surface_cell": {"a": 7.01, "b": 9.78, "gamma": 90.0}}}, "values": {"surface_energy_J_per_m2": 0.63, "ionisation_energy_eV": 5.78, "electron_affinity_eV": 5.41, "ionisation_energy_hse06_eV": 6.3, "electron_affinity_hse06_eV": 5.46, "gap_at_face_eV": 0.37, "tensile_surface_stress_averaged_over_directions_N_per_m": 0.6, "outer_atoms_move_out_from_slab_middle_A": {"S": -0.1}, "moment_within_spheres_of_topmost_atoms_μB": {"Cr": 2.61}, "their_moment_within_spheres_in_the_crystal_μB": {"Cr": 2.57}}, "ground_state": {"method": "r²SCAN", "program": "dft", "energy_above_hull_meV_per_atom": 19, "magnetic_order": "antiferromagnetic"}, "notes_on_the_results": {"notes": ["The remaining notes are on the crystal's structure and ground state.", "In its magnetic order, a distortion strains the crystal by up to 0.8% and shifts atoms by up to 0.04 Å, which is averaged out in the structure that is given.", "Without a U, the gap in r²SCAN of a compound with moments on an open d shell can be several times too narrow."]}, "run_times": {"this_property": ["The learned potential PET-OMat, first guess at the structure, which DFT may not use (26 atoms): 7 s on 4 vCPUs (Intel Xeon).", "The learned potential PET-OMat, screening and relaxations of candidate slabs, 4 runs: from 65 s (at most 96 atoms, 1 face) to 4.4 min (at most 200 atoms, 2 faces) on 16 vCPUs, summing to 9.5 min.", "r²SCAN relaxation in a fixed cell, 6 runs (spin-polarised, cell with vacuum): from 75 s (52 atoms, 16 k-points, 5 steps) to 5.6 min (78 atoms, 12 k-points, 4 steps) on 16 vCPUs (Intel Xeon), summing to 19 min.", "r²SCAN single point, 15 runs (spin-polarised): from 19 s (26 atoms, 4×4×4 k-mesh) to 4.5 min (78 atoms, 40 k-points, cell with vacuum) on 16 vCPUs (Intel Xeon), summing to 21 min.", "r²SCAN single point with band energies, 4 runs (spin-polarised): from 15 s (26 atoms, 48 k-points, bands at 1 k-point) to 7.4 min (78 atoms, 12 k-points, bands at 14 k-points, cell with vacuum) on 16 vCPUs (Intel Xeon), summing to 12 min.", "r²SCAN single point with band energies (26 atoms, 3×3×3 k-mesh, bands at 1 k-point, spin-polarised): 35 s on 4 vCPUs (Intel Xeon).", "HSE06 single point with band energies (26 atoms, 3×3×3 k-mesh, bands at 4 k-points, spin-polarised): 89 s on 16 vCPUs (Intel Xeon).", "HSE06 single point with band energies (26 atoms, 3×3×3 k-mesh, bands at 4 k-points, spin-polarised): 61 s on 32 vCPUs (Intel Xeon).", "PBEsol+U single point, 6 runs (26 atoms, 8 k-points, spin-polarised): 15 to 22 s each on 4 vCPUs (AMD EPYC), summing to 1.9 min.", "PBEsol+U search for the lowest filling of the orbitals (26 atoms, 8 k-points, spin-polarised, light settings): 35 s on 4 vCPUs (AMD EPYC).", "HSE06 single point, 3 runs (52 atoms, spin-polarised, cell with vacuum): from 4.0 min (9 k-points) to 13 min (6 k-points) on 16 vCPUs (Intel Xeon), summing to 25 min.", "Together these used 24 vCPU-hours.", "These runs were for 3 cuts of its faces together."]}}